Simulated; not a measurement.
{"series": "A molecule breaks one of a surface atom's bonds (the proton's relay: none; the surface: Si(110), with one H on each top Si atom; the site: 1; the bond: to *Si (a back bond); the atom's end groups: Br₂; the atom's bonds to the solid: 2; the earlier steps: 1 × HBr)", "what_changes": "the etchant", "about": "These values are gathered from the members' own records, and the series may have further members that aren't given here. A pair of members is compared in the methods that have both. The methods disagree on it if two put it in opposite orders, each by more than any stated margin, and it's otherwise too close to tell if one is within that margin. Signs are counted likewise. A percentage is null where the mean size is within the margin. Agreement between methods doesn't show that they're right.", "quantities": [{"quantity": "the adsorption energy, in eV"}, {"quantity": "the reaction energy, in eV", "methods_and_checks": ["Plane-wave PAW DFT on slabs in VASP 6.6.1, with no zero-point terms. A learned potential proposed the structures, r²SCAN+rVV10 converged them, and any other method is a single point on those. Where 17 saddles from the same search were set against experiments, mostly for small molecules on silicon and metals, r²SCAN+rVV10's energy from the gas was off by 0.38 eV on average (70% of their mean size), and too low in 16. Against seven measured activation energies of eliminations from silanes, halodisilanes and germanes in the gas, r²SCAN+rVV10 with zero-point terms was off by 0.18 eV on average (8%), and missed our mark on the changes between like reactions (0.28 eV off, or about 100% of their mean size). On those molecules ωB97M-V (7%) and CCSD(T) (5%) met our marks. The highest step of one atom's removal didn't predict the measured activation energies of eight whole etches of Si and SiO₂, and missed our mark. Three of those, all by halogens or their atoms, had a stage for which no path to a stable product was found, and the other five were off by 0.8 eV on average (about 80%). These checks, and any counts of repeated searches, are from calculations in our DFT code, another code. The quickest 26 of 28 steps that were searched afresh in both codes had the same sort of outcome, though in one a search found only a part of the path. Their r²SCAN+rVV10 barriers and other energies differed by a mean 0.018 eV (under 2%), and by at most 0.05 eV but for two reaction energies (0.13 and 0.28 eV), whose searches probably found different products. The other 2 weren't compared. RPBE has no dispersion term, so can put a state that dispersion binds, as it does a large adsorbed molecule, far too high. The methods' agreement is therefore also counted without it. A value “on a cluster” is a hybrid's on the slab, corrected to the named method on a cluster that is cut from it, and so isn't independent of that hybrid's."], "members": [{"member": "Br₂", "note": "Its own record lists a doubt. Earlier steps pressed their atoms into a tight place, and the value includes the relief of any strain there.", "r²SCAN+rVV10": -3.56, "HSE06-D3(BJ)": -3.44, "rev-vdW-DF2": -3.28, "RPBE": -2.86, "ωB97M-V on a cluster": -3.67}, {"member": "HBr", "note": "Its own record lists a doubt. Earlier steps pressed their atoms into a tight place, and the value includes the relief of any strain there.", "r²SCAN+rVV10": -2.18, "HSE06-D3(BJ)": -1.98, "rev-vdW-DF2": -2.02, "RPBE": -2.0, "ωB97M-V on a cluster": -2.18}], "agreement": {"margin": 0.03, "all methods but RPBE and ωB97M-V on a cluster": {"on_each_member's_sign": {"agree": 2, "disagree": 0}, "on_each_pair's_order": {"agree": 1, "disagree": 0}}, "all methods": {"on_each_member's_sign": {"agree": 2, "disagree": 0}, "on_each_pair's_order": {"agree": 1, "disagree": 0}}, "HSE06-D3(BJ) against r²SCAN+rVV10": {"on_each_member's_sign": {"agree": 2, "disagree": 0}, "on_each_pair's_order": {"agree": 1, "disagree": 0}, "mean_difference": 0.16, "mean_absolute_difference_as_percent_of_the_mean_size": 5.6, "mean_absolute_difference_in_changes_between_members_as_percent_of_their_mean_size": 5.8}, "rev-vdW-DF2 against r²SCAN+rVV10": {"on_each_member's_sign": {"agree": 2, "disagree": 0}, "on_each_pair's_order": {"agree": 1, "disagree": 0}, "mean_difference": 0.22, "mean_absolute_difference_as_percent_of_the_mean_size": 7.7, "mean_absolute_difference_in_changes_between_members_as_percent_of_their_mean_size": 8.7}, "RPBE against r²SCAN+rVV10": {"on_each_member's_sign": {"agree": 2, "disagree": 0}, "on_each_pair's_order": {"agree": 1, "disagree": 0}, "mean_difference": 0.44, "mean_absolute_difference_as_percent_of_the_mean_size": 15.3, "mean_absolute_difference_in_changes_between_members_as_percent_of_their_mean_size": 37.7}, "ωB97M-V on a cluster against r²SCAN+rVV10": {"on_each_member's_sign": {"agree": 2, "disagree": 0}, "on_each_pair's_order": {"agree": 1, "disagree": 0}, "mean_difference": -0.055, "mean_absolute_difference_as_percent_of_the_mean_size": 1.9, "mean_absolute_difference_in_changes_between_members_as_percent_of_their_mean_size": 8.0}}}]}